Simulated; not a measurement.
{"formula": "CaBi2B4O10", "space_group": "P-1", "property": "Seebeck coefficient against doping and temperature", "of": {"carriers": "holes"}, "method": {"name": "Boltzmann equation at a constant relaxation time, on r²SCAN's bands with spin–orbit coupling", "program": "The DFT code and BoltzTraP2 26.3.1", "known_error": "In our only tests with gaps over 1 eV in r²SCAN, on three oxides and TiCoSb, whose gaps reach 2.2 eV, it fell short of all 14 measured coefficients, typically by a third. Our checks add no k-points between the lines that a note describes, so a value can occasionally be off by several times what they show, above all where many bands cross near an edge, as in a supercell."}, "notes": ["Each mass is that of one parabolic band with as many holes and the same conductivity or Seebeck coefficient.", "The values without an axis are for grains of all orientations side by side. In so low a symmetry the axes are the conductivity's principal ones, which are found anew at each doping and temperature.", "While one sign of carrier conducts, the coefficient depends on how the relaxation time changes with energy, and not on its length. The second set of values has scattering in proportion to the density of states, which in doped crystals missed measurements by more, nearly always falling short, and sometimes had the wrong sign.", "The highest power factor is sought among the dopings of 10¹⁷ to 10²¹ per cm³ that give the coefficient the carriers' own sign, and leave the Fermi level within 0.5 eV of the gap.", "Doping only moves the Fermi level in the static crystal's bands, which is crude at 10²¹ per cm³. Phonon drag and polarons are left out, and whether the crystal can be so doped or so heated isn't calculated.", "The remaining notes are on the crystal's structure and ground state.", "With spin–orbit coupling a gap in r²SCAN is usually too narrow, so it needn't be nearer the real one than the gap without."], "structure": {"cell": {"a": 6.651, "b": 6.867, "c": 9.566, "alpha": 93.68, "beta": 108.69, "gamma": 100.78}, "sites": [["Ca", "2i", 0.0331, 0.3754, 0.1727], ["Bi", "2i", 0.2613, 0.8694, 0.3286], ["Bi", "2i", 0.3059, 0.4689, 0.6002], ["B", "2i", 0.1473, 0.8826, 0.6331], ["B", "2i", 0.204, 0.1786, 0.8309], ["B", "2i", 0.3891, 0.6998, 0.0627], ["B", "2i", 0.4063, 0.2561, 0.1055], ["O", "2i", 0.0652, 0.3056, 0.7518], ["O", "2i", 0.0728, 0.6775, 0.6074], ["O", "2i", 0.1112, 0.9684, 0.7577], ["O", "2i", 0.1967, 0.6522, 0.0814], ["O", "2i", 0.2181, 0.1856, 0.989], ["O", "2i", 0.2453, 0.988, 0.5479], ["O", "2i", 0.3524, 0.6112, 0.4114], ["O", "2i", 0.3945, 0.6946, 0.918], ["O", "2i", 0.4044, 0.2911, 0.2456], ["O", "2i", 0.4214, 0.2443, 0.8199]], "relaxed_in": "r²SCAN", "starting_structure": "a guess, made by putting other elements into another crystal's structure, and relaxing or resizing it with learned potentials"}, "values": {"net_doping_per_cm3": [1e+18, 1e+19, 1e+20, 1e+21], "seebeck_coefficient_microvolt_per_K": {"300 K": [706, 508, 310, 111], "600 K": [738, 540, 341, 133], "900 K": [757, 558, 359, 154]}, "seebeck_coefficient_with_scattering_by_density_of_states_microvolt_per_K": {"300 K": [683, 485, 289, 109], "600 K": [746, 548, 349, 152], "900 K": [776, 578, 380, 181]}, "seebeck_coefficient_by_axis_microvolt_per_K": {"best conducting": {"300 K": [712, 514, 316, 113], "600 K": [737, 538, 339, 129], "900 K": [749, 551, 351, 143]}, "second": {"300 K": [690, 491, 293, 94], "600 K": [727, 528, 329, 126], "900 K": [758, 560, 362, 178]}, "third": {"300 K": [712, 513, 316, 126], "600 K": [758, 560, 361, 155], "900 K": [776, 577, 377, 157]}}, "conductivity_over_relaxation_time_1e18_per_ohm_m_s": {"300 K": [0.0075, 0.075, 0.74, 6.3], "600 K": [0.0053, 0.053, 0.52, 4.5], "900 K": [0.004, 0.04, 0.4, 3.5]}, "conductivity_over_relaxation_time_by_axis_1e18_per_ohm_m_s": {"best conducting": {"300 K": [0.013, 0.13, 1.3, 11], "600 K": [0.0091, 0.091, 0.9, 7.7], "900 K": [0.0068, 0.068, 0.67, 5.8]}, "second": {"300 K": [0.0061, 0.061, 0.59, 4.5], "600 K": [0.0038, 0.038, 0.37, 3.0], "900 K": [0.0028, 0.028, 0.28, 2.4]}, "third": {"300 K": [0.0038, 0.038, 0.37, 3.3], "600 K": [0.003, 0.03, 0.29, 2.7], "900 K": [0.0025, 0.025, 0.25, 2.2]}}, "fermi_level_below_the_valence_band_top_eV": {"300 K": [-0.16, -0.1, -0.04, 0.04], "600 K": [-0.36, -0.24, -0.12, 0.01], "900 K": [-0.58, -0.4, -0.22, -0.02]}, "conductivity_mass_in_electron_masses": {"300 K": [3.7, 3.7, 3.8, 4.5], "600 K": [5.3, 5.4, 5.4, 6.3], "900 K": [7.0, 7.0, 7.1, 8.1]}, "seebeck_mass_in_electron_masses": {"300 K": [5.2, 5.2, 5.1, 4.1], "600 K": [3.3, 3.3, 3.3, 2.6], "900 K": [2.6, 2.6, 2.5, 2.1]}, "highest_power_factor_over_relaxation_time_1e10_W_per_m_K2_s": {"300 K": 10, "600 K": 9.6, "900 K": 9.0}, "doping_at_that_power_factor_per_cm3": {"300 K": 4e+20, "600 K": 5e+20, "900 K": 6e+20}, "seebeck_coefficient_at_that_power_factor_microvolt_per_K": {"300 K": 185, "600 K": 198, "900 K": 200}, "gap_of_these_bands_eV": 3.47}, "ground_state": {"method": "r²SCAN", "program": "dft", "energy_above_hull_meV_per_atom": 0, "magnetic_order": "none"}, "notes_on_the_results": {"notes": ["The bands have a gap of 3.47 eV, against a gap of 4.10 eV without spin–orbit coupling.", "Within 0.3 eV of their top, the valence bands have maxima at Γ (one valley), at a point near k = (0.37, 0.35, −0.1) (2 valleys) and at a point near k = (−0.2, 0.05, 0.58) (2 valleys, 0.23 eV lower). Here k is in the reciprocal axes of the conventional cell. Valleys with a barrier of under 15 meV between them count as one. Where two bands cross, the interpolation can make the crossing look like a valley.", "The sums count the calculated bands' states within 1.2 eV of the band edges, with BoltzTraP2's limit on the Fermi function's argument (fd._FD_XMAX) set to 60. For the second set, our script finds the mean squared velocity at each energy in bins of 0.005 meV, on up to eight randomly shifted k-meshes.", "BoltzTraP2 interpolated the bands from 587 k-points that symmetry leaves distinct, and misses further points near the edges by about 1 meV. The crystal's lattice planes lie up to 9.0 Å apart, so each k-point near a band edge was put on a line of 16 across the zone, at right angles to those planes. As a check, the sums were repeated with lines of half as many, and with a Fourier series that is smoother from one line to the next, each time with other random shifts. That changes the given tables of Seebeck coefficients and conductivities by 1% or less, with a coefficient's size taken as at least 86 μV/K and at most 500.", "The remaining notes are on the crystal's structure and ground state.", "Without spin–orbit coupling, a wide gap in r²SCAN of an oxide of Bi is typically within about 10% of the measured edge of absorption."]}, "run_times": {"this_property": ["r²SCAN+SOC single point with band energies, 2 runs (34 atoms, 24 k-points): 78 s (bands at 61 k-points) and 4.0 min (bands at 141 k-points) on 16 vCPUs (Intel Xeon).", "r²SCAN+SOC single point with band energies, 3 runs (34 atoms, 24 k-points): from 4.7 min (bands at 144 k-points) to 6.5 min (bands at 143 k-points) on 16 vCPUs (Intel Xeon), summing to 17 min.", "BoltzTraP2, band interpolation and Boltzmann transport, 3 runs (34 atoms, 13 bands): from 15 s (295 irreducible k-points) to 21 s (587 irreducible k-points) on 4 vCPUs (AMD EPYC), summing to 56 s.", "BoltzTraP2, band interpolation and search for valleys (34 atoms, 13 bands, 162 irreducible k-points): 1 s on 4 vCPUs (AMD EPYC).", "Together these used 5.9 vCPU-hours."]}}